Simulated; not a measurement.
{"formula": "LiVO2", "space_group": "R-3m", "property": "sound speeds, the Debye temperature, and rough estimates of the thermal conductivity", "method": {"name": "Christoffel's equation for sound, starting from the crystal as relaxed in vdW-DF-cx", "program": "VASP 6.6.1", "in_general": "The elastic constants, from strained cells in the ground state's own method, give the speeds and the Debye temperature. Cahill's model gives the conductivity of a glass, and Slack's formula a rough one for the crystal, with no scattering calculated and the anharmonicity guessed from Poisson's ratio. In our test on 51 measured crystals, with r²SCAN's elastic constants, Slack's was typically off by a factor of 2.6, either way. The ground state's own program gives the stresses. Our own scripts fit the elastic constants to them, and apply the published formulas.", "caveats": ["The ground state's runs didn't search the filling of the open d or f shell, so a state of lower energy, perhaps with a gap, may have been missed."]}, "structure": {"cell": {"a": 2.824, "c": 14.8}, "sites": [["Li", "3a", 0, 0, 0], ["V", "3b", 0, 0, 0.5], ["O", "6c", 0, 0, 0.2458]], "relaxed_in": "vdW-DF-cx", "starting_structure": "a calculated one from the Materials Project"}, "values": {"longitudinal_sound_speed_of_a_polycrystal_in_km/s": null, "shear_sound_speed_of_a_polycrystal_in_km/s": null, "Debye_mean_of_the_sound_speeds_in_km/s": null, "highest_sound_speed_in_any_direction_in_km/s": null, "lowest_sound_speed_in_any_direction_in_km/s": null, "acoustic_impedance_of_a_polycrystal_in_MRayl": null, "Debye_temperature_from_the_elastic_constants_in_K": null, "least_lattice_thermal_conductivity_at_300_K_by_Cahill's_model_in_W/(m_K)": null, "lattice_thermal_conductivity_at_300_K_by_Slack's_formula_in_W/(m_K)": null}, "notes_on_the_results": {"notes": ["Sound, from the elastic constants by VASP's vdW-DF-cx: not settled, since a strained cell's calculation failed."]}, "run_times": {"this_calculation": ["The learned potential PET-OMat, finite-difference Hessian to precondition DFT's relaxation, 8 runs (8 atoms): 12 to 13 s each on 4 vCPUs (AMD EPYC), summing to 99 s.", "VASP, vdW-DF-cx relaxation in a fixed cell for the elastic constants, 4 runs (8 atoms, 8,064 k-points, spin-polarised): from 3.0 h (3 steps) to 3.3 h (4 steps) on 16 vCPUs, summing to 12 h.", "VASP, vdW-DF-cx relaxation in a fixed cell for the elastic constants, unfinished (8 atoms, 8,064 k-points, spin-polarised): 6.0 h on 16 vCPUs (Intel Xeon).", "Together these used 295 vCPU-hours."]}}